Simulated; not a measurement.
{"material": "amorphous Al₅₂Ca₃₉Ge₉ oxide", "family": "silicate glasses and oxynitrides", "design": {"base": "Al", "second": "Ge", "second_percent": 9, "third": "Ca", "third_percent": 39, "fourth": null, "fourth_percent": 0, "nitrogen": 0}, "nominal_atomic_percent": {"Al": 22.13, "Ca": 16.6, "Ge": 3.83, "O": 57.45}, "method": "One cell of this glass, which learned potentials quenched from the melt and DFT then relaxed. One cell's values scatter about the glass's. Springs kept the hot anions from pairing. So fast a quench leaves more disorder than a real glass has, and the composition may really crystallise or unmix. VASP then calculated the cells in r²SCAN+rVV10 at one k-point, without spin. A cell counts as relaxed if no force is over 0.15 eV/Å. A learned potential proposes how the ions follow a strain or a field, and directions in which it slides are pinned. That can leave one cell's modulus a fifth too high. The moduli are Voigt's averages, an upper bound. Neighbours are counted within 1.32 times the cation's usual distance to its three nearest anions, and their means are over the cations. The mean bond length averages each kind of bond's median. The formation energy is from the elements' crystals and molecules, whose runs had their own cutoff and k-meshes, with no correction. The electrons' responses are plain r²SCAN's. The spectrum is of independent electrons on a finer mesh, with the empty bands raised by HSE06's shift. Tauc's line is fitted where α is 30,000 to 200,000 per cm, and no gap is given where it ends well below the cells' lowest transitions. The index is at 633 nm, from ε∞ in a finite field, with that spectrum's dispersion.", "check_against_measurements": {"summary": "Against measurements on dense films and bulk glasses of oxides and oxynitrides, this method's mean error, and its root-mean-square error in a change, were: density 1% low and 5% (45 cases); Young's modulus 18% low and 21% (29 cases); index 1% high and 3% (34 cases); dielectric constant κ 3% low and 37% (76 cases); Tauc gap 13% low and 23% (31 cases, and 1 with no value). Over amorphous materials of all sorts, they were 1% high and 2% for 50 bond lengths, and 1% high and 13% for 53 coordination numbers. No formation energy or thermal conductivity was compared.", "properties": {"density": {"bar": "met", "least_change_taken_as_resolved": "12%"}, "Young's modulus": {"bar": "missed, with an error in a change of 21% (23% among films), against a bar of 11% and 64% for predicting no change", "least_change_taken_as_resolved": "26%"}, "refractive index": {"bar": "missed, with an error in a change of 4.1% among films, against a bar of 3.5% and 19% for predicting no change", "least_change_taken_as_resolved": "7%"}, "dielectric constant κ": {"bar": "missed, with an error in a change of 37% (45% among films), against a bar of 15% and 90% for predicting no change", "least_change_taken_as_resolved": "57%"}, "Tauc gap": {"bar": "missed, with an error in a change of 23%, against a bar of 9% and 39% for predicting no change", "least_change_taken_as_resolved": "26%"}, "mean bond length": {"bar": "missed, with an error in a change of 2.7% among films, against a bar of 2% and 22% for predicting no change", "least_change_taken_as_resolved": "4%"}, "mean coordination number": {"bar": "missed, with an error in a change of 13% (15% among films), against a bar of 10% and 69% for predicting no change", "least_change_taken_as_resolved": "17%"}}}, "atoms_in_the_cell": {"Al": 22, "Ca": 16, "Ge": 4, "O": 57}, "density_g_per_cm3": 3.074, "youngs_modulus_gpa": 88.343, "mean_coordination": 4.762, "mean_bond_length_angstrom": 2.053, "formation_energy_ev_per_atom": -3.118, "bulk_modulus_gpa": 62.912, "shear_modulus_gpa": 34.892, "failures": [], "structure_from_the_learned_potential": {"cubic_cell_side_angstrom": 10.99, "positions_angstrom": {"Al": [[10.554, 8.597, 2.323], [3.95, 0.348, 3.151], [0.66, 2.885, 2.045], [2.493, 2.872, 4.213], [2.626, 1.592, 0.397], [1.031, 6.827, 0.49], [6.213, 4.298, 7.127], [4.27, 7.086, 1.19], [10.97, 8.484, 9.187], [4.795, 2.081, 5.831], [10.872, 7.923, 5.512], [4.546, 5.469, 3.842], [10.952, 5.791, 3.523], [5.996, 9.672, 10.582], [6.959, 0.601, 4.356], [0.631, 5.736, 8.576], [10.857, 0.265, 0.603], [7.543, 3.87, 9.842], [8.176, 6.828, 2.866], [6.299, 4.832, 1.409], [0.431, 2.833, 6.932], [8.457, 10.225, 9.522]], "Ca": [[5.997, 6.769, 9.598], [3.107, 4.637, 10.544], [0.51, 10.912, 7.684], [2.93, 9.655, 10.883], [0.727, 10.922, 3.92], [7.94, 3.852, 4.188], [8.207, 1.92, 7.459], [10.942, 3.055, 10.047], [6.754, 9.394, 2.319], [5.755, 1.467, 10.09], [2.678, 5.037, 6.181], [8.769, 5.853, 7.379], [5.427, 10.491, 7.45], [2.769, 8.116, 4.297], [8.187, 1.582, 1.161], [8.842, 7.134, 10.863]], "Ge": [[2.488, 8.204, 7.568], [7.747, 8.575, 5.315], [5.083, 7.354, 6.725], [3.047, 2.462, 8.365]], "O": [[7.557, 6.047, 1.437], [7.841, 1.764, 3.422], [3.698, 0.717, 1.422], [6.313, 1.198, 5.901], [7.406, 8.748, 9.936], [3.706, 8.8, 6.384], [0.397, 6.939, 2.156], [5.611, 10.846, 3.493], [8.838, 2.752, 9.639], [6.286, 3.39, 8.657], [9.332, 10.923, 10.863], [5.96, 4.675, 3.136], [6.667, 10.926, 0.587], [1.402, 0.48, 10.735], [7.069, 7.653, 3.971], [8.0, 10.175, 4.704], [1.833, 3.136, 0.723], [10.312, 1.539, 6.639], [3.985, 1.428, 7.307], [7.899, 5.552, 9.569], [8.871, 8.226, 2.002], [7.283, 0.216, 8.66], [0.741, 6.445, 4.983], [9.148, 7.811, 6.057], [9.896, 9.712, 8.612], [3.872, 1.739, 4.37], [6.237, 6.076, 7.359], [2.714, 7.24, 0.409], [1.334, 1.998, 8.311], [1.056, 8.877, 6.463], [4.981, 5.613, 0.456], [10.369, 6.962, 8.58], [0.885, 5.441, 10.331], [10.817, 8.835, 4.045], [1.891, 6.549, 7.671], [1.687, 3.055, 5.765], [7.809, 4.013, 6.421], [4.935, 3.789, 6.064], [1.508, 1.889, 3.173], [10.971, 8.12, 10.907], [10.938, 4.325, 7.784], [4.351, 6.455, 5.393], [0.132, 4.238, 2.881], [0.197, 10.149, 1.877], [4.715, 10.324, 9.606], [6.393, 8.59, 6.493], [3.03, 4.188, 8.321], [6.801, 3.432, 0.446], [3.121, 4.467, 3.918], [2.774, 10.139, 3.603], [1.706, 9.052, 8.941], [4.236, 7.493, 8.326], [3.618, 2.208, 10.027], [9.206, 5.833, 3.816], [4.142, 6.908, 2.877], [5.216, 8.457, 0.638], [10.469, 1.933, 1.167]]}}, "structure_relaxed_by_dft": {"cubic_cell_side_angstrom": 10.96, "positions_angstrom": {"Al": [[10.529, 8.573, 2.316], [3.95, 0.344, 3.139], [0.647, 2.875, 2.044], [2.486, 2.859, 4.196], [2.624, 1.595, 0.404], [1.023, 6.806, 0.492], [6.189, 4.288, 7.102], [4.261, 7.058, 1.182], [10.945, 8.487, 9.163], [4.78, 2.075, 5.811], [10.856, 7.895, 5.513], [4.535, 5.454, 3.837], [10.923, 5.771, 3.527], [5.973, 9.641, 10.538], [6.948, 0.595, 4.345], [0.621, 5.727, 8.552], [10.824, 0.265, 0.601], [7.522, 3.852, 9.806], [8.145, 6.803, 2.86], [6.282, 4.803, 1.407], [0.421, 2.828, 6.907], [8.433, 10.202, 9.486]], "Ca": [[5.986, 6.752, 9.573], [3.091, 4.635, 10.507], [0.513, 10.883, 7.614], [2.923, 9.633, 10.863], [0.735, 10.879, 3.927], [7.949, 3.83, 4.179], [8.176, 1.907, 7.429], [10.907, 3.043, 10.017], [6.744, 9.367, 2.302], [5.727, 1.467, 10.072], [2.65, 5.034, 6.162], [8.741, 5.837, 7.361], [5.405, 10.468, 7.433], [2.766, 8.09, 4.289], [8.156, 1.566, 1.155], [8.829, 7.109, 10.827]], "Ge": [[2.503, 8.193, 7.566], [7.736, 8.551, 5.303], [5.071, 7.348, 6.707], [3.029, 2.458, 8.336]], "O": [[7.54, 6.019, 1.426], [7.824, 1.756, 3.402], [3.709, 0.72, 1.415], [6.299, 1.196, 5.885], [7.388, 8.719, 9.896], [3.721, 8.79, 6.366], [0.392, 6.906, 2.153], [5.604, 10.802, 3.488], [8.815, 2.735, 9.58], [6.25, 3.383, 8.634], [9.302, 10.885, 10.836], [5.95, 4.654, 3.137], [6.642, 10.891, 0.584], [1.402, 0.484, 10.716], [7.038, 7.627, 3.965], [7.999, 10.151, 4.689], [1.829, 3.139, 0.734], [10.269, 1.541, 6.595], [3.966, 1.418, 7.28], [7.884, 5.534, 9.539], [8.846, 8.198, 1.999], [7.246, 0.221, 8.644], [0.75, 6.413, 4.987], [9.134, 7.786, 6.055], [9.873, 9.709, 8.571], [3.865, 1.729, 4.351], [6.217, 6.063, 7.34], [2.706, 7.209, 0.403], [1.314, 1.99, 8.288], [1.075, 8.857, 6.445], [4.97, 5.585, 0.452], [10.337, 6.96, 8.564], [0.859, 5.425, 10.307], [10.8, 8.791, 4.038], [1.885, 6.541, 7.66], [1.696, 3.031, 5.756], [7.786, 3.998, 6.402], [4.906, 3.782, 6.047], [1.503, 1.87, 3.158], [10.954, 8.118, 10.884], [10.899, 4.327, 7.743], [4.332, 6.435, 5.38], [0.105, 4.207, 2.903], [0.188, 10.133, 1.888], [4.685, 10.299, 9.574], [6.393, 8.582, 6.49], [2.991, 4.189, 8.296], [6.791, 3.409, 0.442], [3.104, 4.454, 3.894], [2.774, 10.105, 3.587], [1.709, 9.055, 8.925], [4.219, 7.483, 8.322], [3.604, 2.211, 10.001], [9.179, 5.825, 3.824], [4.136, 6.889, 2.869], [5.205, 8.424, 0.626], [10.43, 1.937, 1.15]]}}, "run_times": ["melt and quench on the learned potential PET-MAD-S 1.6 (with VASP's single points, to correct its pressure), 6 runs (98 to 101 atoms): 3,943 to 7,319 s each on 4 vCPUs (AMD EPYC, Intel Xeon).", "r²SCAN+rVV10 relaxation in VASP, 6 runs (98 to 101 atoms): 380 to 1,395 s each on 16 vCPUs (AMD EPYC, Intel Xeon).", "r²SCAN response to a field in VASP, 4 runs (99 to 101 atoms): 1,224 to 2,472 s each on 16 vCPUs (AMD EPYC, Intel Xeon).", "r²SCAN+rVV10 force constants in VASP, 4 runs (99 to 101 atoms): 1,321 to 1,486 s each on 16 vCPUs (AMD EPYC).", "r²SCAN+rVV10 elastic constants in VASP, 5 runs (98 to 101 atoms): 1,530 to 2,615 s each on 16 vCPUs (AMD EPYC, Intel Xeon).", "HSE06 levels in VASP, 4 runs (99 to 101 atoms): 141 to 243 s each on 16 vCPUs (AMD EPYC).", "r²SCAN optical spectrum in VASP, 4 runs (99 to 101 atoms): 623 to 701 s each on 16 vCPUs (AMD EPYC, Intel Xeon).", "r²SCAN+rVV10 elastic constants in VASP, with no result: 1,983 s on 16 vCPUs (AMD EPYC)."]}